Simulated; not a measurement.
{"formula": "GdCu2O4", "space_group": "C2/c", "property": "surface energy and band edges", "of": {"face": "(1 1 0)", "termination": "half a plane of Cu, with GdO at 0.65 Å beneath it as cut"}, "method": {"name": "r²SCAN on a slab, with HSE06 for the band edges that are marked so", "program": "dft", "known_error": "Magnets with a gap are untested, and on ten faces of other crystals ionisation energies were on average 0.8 eV too low in r²SCAN and 0.4 eV off in HSE06, and up to 1.7 and 1.1 too low."}, "notes": ["Those differ slightly, which adds to the error of any difference between the runs, and can by itself fail a check.", "The slab was started in the crystal's magnetic order, and no other was tried at the face.", "The band edges given are the crystal's own.", "The surface stress is rough: in our test on one face of a metal, it went from 0.8 to 1.9 N/m with the mesh and the thickness.", "The moments are sizes, for each element's outermost atoms, however deep those lie. Each is within a sphere whose radius is about 0.4 of its atom's shortest bond, so a change in that bond at the face changes the value by that alone.", "The cut leaves half of one plane on each side, and a face that ends in a whole plane can have very different values.", "The cut breaks 19.0 Gd–O (2.40 to 2.43 Å) and 6.3 Cu–O (1.84 to 1.86 Å) bonds per nm², for the two new faces together.", "The slab's atoms weren't shaken in DFT, so any distortion that orders the orbitals at the face may have been missed. In our tests with a U on six faces whose ions have a choice of orbitals, shaking lowered two surface energies, by 12 and 23%.", "The slab is bare and stoichiometric. A learned potential (PET-OMat, with Tb for Gd) chose its cut and starting positions, from which r²SCAN relaxed it, with its middle held. A reconstruction may have been missed.", "The remaining notes are on the crystal's structure and ground state.", "r²SCAN can choose the wrong magnetic order, or give one to a crystal that really has none."], "caution": "Some of these results are doubtful; see the notes after them.", "structure": {"cell": {"a": 7.926, "b": 9.613, "c": 5.656, "beta": 133.74}, "sites": [["Gd", "4e", 0, 0.3754, 0.25], ["Cu", "4a", 0, 0, 0], ["Cu", "4c", 0.25, 0.25, 0], ["O", "8f", 0.1526, 0.178, 0.1901], ["O", "8f", 0.2145, 0.4244, 0.1019]], "relaxed_in": "r²SCAN", "starting_structure": "a calculated one from the Materials Project", "slab": {"atoms": 140, "thickness_A": 24.6, "surface_cell": {"a": 6.31, "b": 10.09, "gamma": 96.1}}}, "values": {"surface_energy_J_per_m2": 1.94, "ionisation_energy_eV": 5.3, "electron_affinity_eV": 4.88, "ionisation_energy_hse06_eV": 6.12, "electron_affinity_hse06_eV": 4.27, "work_function_eV": 4.92, "gap_at_face_eV": 0.0, "tensile_surface_stress_averaged_over_directions_N_per_m": 0.4, "outer_atoms_move_out_from_slab_middle_A": {"Cu": -0.28}, "moment_within_spheres_of_topmost_atoms_μB": {"Gd": 6.76, "Cu": 0.28}, "their_moment_within_spheres_in_the_crystal_μB": {"Gd": 6.89, "Cu": 0.02}}, "ground_state": {"method": "r²SCAN", "program": "dft", "energy_above_hull_meV_per_atom": 0, "magnetic_order": "antiferromagnetic"}, "notes_on_the_results": {"notes": ["Relaxing moves O atoms by up to 1.6 Å, so the values are of a face that has rearranged, and may no longer end as it was cut.", "The slab has no gap. That may be because its faces have states of their own, but also because its d or f electrons have filled other orbitals than in the crystal, so all its values are doubtful.", "HSE06 was run on a mesh that is coarse for a slab with no gap, so its band edges are less sure.", "Another cut of this face, which the learned potential puts about as low or lower, wasn't calculated to the end or failed a check.", "The remaining notes are on the crystal's structure and ground state.", "Without a U, the gap in r²SCAN of a compound with moments on an open d shell can be several times too narrow."]}, "run_times": {"this_property": ["The learned potential PET-OMat, first guess at the structure, which DFT may not use (14 atoms): 14 s on 4 vCPUs (AMD EPYC).", "The learned potential PET-OMat, screening and relaxations of candidate slabs, 3 runs (at most 96 atoms): from 2.4 min to 5.8 min (both of those: 1 face) on 16 vCPUs, summing to 14 min.", "r²SCAN single point, 18 runs (spin-polarised): from 31 s (14 atoms, 175 k-points) to 18 min (112 atoms, 15 k-points, cell with vacuum) on 16 vCPUs, summing to 88 min.", "r²SCAN single point, 3 runs (70 atoms, 90 k-points, spin-polarised, cell with vacuum): 8.1 to 13 min each on 32 vCPUs (AMD EPYC), summing to 30 min.", "r²SCAN relaxation in a fixed cell, 7 runs (spin-polarised, cell with vacuum): from 2.1 min (42 atoms, 16 k-points, 6 steps) to 11 min (112 atoms, 12 k-points, 5 steps) on 16 vCPUs (AMD EPYC), summing to 46 min.", "r²SCAN single point with band energies, 3 runs (spin-polarised): from 40 s (14 atoms, 5×5×5 k-mesh, bands at 1 k-point) to 14 min (112 atoms, 15 k-points, bands at 17 k-points, cell with vacuum) on 16 vCPUs (AMD EPYC), summing to 27 min.", "r²SCAN single point with band energies (14 atoms, 48 k-points, bands at 1 k-point, spin-polarised): 31 s on 4 vCPUs (AMD EPYC).", "r²SCAN single point with band energies (70 atoms, 90 k-points, bands at 29 k-points, spin-polarised, cell with vacuum): 8.8 min on 32 vCPUs (AMD EPYC).", "HSE06 single point with band energies (14 atoms, 48 k-points, bands at 3 k-points, spin-polarised): 85 s on 16 vCPUs (AMD EPYC).", "HSE06 single point, with its SCF unconverged, 2 runs (70 atoms, 6 k-points, spin-polarised, cell with vacuum): 23 to 25 min each on 32 vCPUs (AMD EPYC).", "HSE06 single point, with its SCF unconverged (42 atoms, 16 k-points, spin-polarised, cell with vacuum): 13 min on 16 vCPUs (AMD EPYC).", "HSE06 single point, 2 runs (70 atoms, 6 k-points, spin-polarised, cell with vacuum): 1.9 h each on 32 vCPUs (AMD EPYC).", "r²SCAN single point (70 atoms, 90 k-points, spin-polarised, cell with vacuum): 48 min on 32 vCPUs (AMD EPYC).", "HSE06 single point, unfinished (42 atoms, 16 k-points, spin-polarised, cell with vacuum): 20 h on 16 vCPUs (AMD EPYC).", "r²SCAN relaxation in a fixed cell, 2 runs (84 atoms, spin-polarised, cell with vacuum, 7 steps): 6.6 min (12 k-points) and 11 min (24 k-points) on 16 vCPUs (AMD EPYC).", "r²SCAN relaxation in a fixed cell (140 atoms, 24 k-points, spin-polarised, cell with vacuum, 4 steps): 11 min on 32 vCPUs (AMD EPYC).", "r²SCAN single point, 3 runs (spin-polarised): from 1.9 min (84 atoms, 8 k-points, cell with vacuum) to 12 min (84 atoms, 54 k-points, cell with vacuum) on 16 vCPUs (AMD EPYC), summing to 21 min.", "r²SCAN single point (140 atoms, 54 k-points, spin-polarised, cell with vacuum): 24 min on 32 vCPUs (Intel Xeon).", "HSE06 single point (84 atoms, 8 k-points, spin-polarised, cell with vacuum): 15 min on 32 vCPUs (AMD EPYC).", "Together these used 599 vCPU-hours.", "These runs were for 6 cuts of its faces together."]}}